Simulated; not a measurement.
{"formula": "YAgMgF6", "space_group": "P4_2nm", "property": "point defect", "of": {"defect": "Li on Mg's site"}, "method": {"name": "r²SCAN supercell at one k-point, searched from several starting structures in PBEsol, corrected for its size, and set against HSE06's band edges", "program": "VASP 6.6.1, with our DFT code for the band edges and the permittivity, and pydefect 0.10.1 for the correction", "known_error": "Twenty-four acceptors' levels were 0.26 eV from measured ones on average, and mostly too deep; formation energies were 0.5 eV off for Schottky and Frenkel pairs, nearly all in halides, and a like calculation of neutral oxygen vacancies was 0.8 eV off."}, "notes": ["Charges from +1 to −1 were calculated, in a supercell of 72 atoms whose images lie 10.2 Å apart. There, at one mean-value k-point, away from Γ, VASP relaxed ten defect structures with PBEsol, and then, with r²SCAN, the best at each charge that the defect held. A relaxation stops, often at its first step in the second functional, once it is predicted to gain under 4 meV more in the first or 8 meV in the second, and that gain is counted. One that runs out of steps may have up to 50 meV left. The size correction (after Kumagai and Oba) uses a static permittivity of 6.0 to 7.1 by axis.", "Only the nearest neighbours are listed, so longer bonds may be left out.", "The remaining notes are on the crystal's structure and ground state.", "r²SCAN puts Cu's and Ag's filled d levels too high, so such a compound's gap is typically 1 to 2 eV too narrow, and can close."], "caution": "Some of these results are doubtful; see the notes after them.", "values": {"stable_charges": null, "transition_levels": null, "formation_energy_with_fermi_level_at_valence_band_top_eV": null, "formation_energy_with_fermi_level_in_mid_gap_eV": null}, "structure": {"cell": {"a": 5.111, "c": 10.054}, "sites": [["Ag", "2a", 0, 0, 0], ["Y", "2a", 0, 0, 0.3283], ["Mg", "2a", 0, 0, 0.6669], ["F", "4c", 0.1736, 0.1736, 0.5092], ["F", "4c", 0.2011, 0.2011, 0.8031], ["F", "4c", 0.2267, 0.2267, 0.1856]], "relaxed_in": "r²SCAN", "starting_structure": "a calculated one from the Alexandria database"}, "ground_state": {"method": "r²SCAN", "program": "our DFT code", "energy_above_hull_meV_per_atom": 92, "magnetic_order": "none"}, "notes_on_the_results": {"notes": ["The band edges are HSE06's, by our DFT code, 4.9 eV apart. Aligned by the mean electrostatic potential, HSE06's valence-band top lies 1.09 eV below r²SCAN's, and its conduction-band bottom 0.52 eV above r²SCAN's, whose gap is 3.31 eV with the supercell's settings. Unless it is said below, a deep level stays put while those edges move, so its depth changes by that edge's shift.", "The defect's levels aren't settled, since at a charge of +1 a run didn't finish or didn't settle.", "The study goes on without counting those runs of the defect, so none of the numbers below is settled. As the Fermi level rises through the gap, the defect's charge goes from 0 to −1. (0/−1) lies 2.37 eV above the valence-band top and 2.56 eV below the conduction-band bottom: its hole traps itself on a single Ag (one with 6 F neighbours). That comes from the closed shell's own orbital, counted from the band edge, which avoids the self-interaction that spreads such a carrier. This level moves with that edge, so HSE06's shift is no part of its depth. A missing state could only deepen the acceptor level.", "At a charge of −1, it has 6 F at 2.01 to 2.20 Å, where Mg had 6 F at 1.98 to 2.02 Å. At a charge of 0 the defect has the trapped hole. 82% of its orbital is on one Ag. The Ag's 6 bonds to F, of 2.36 to 2.55 Å, shorten by between 0.01 and 0.38 Å.", "Formation energy, not settled: −0.84 eV with the Fermi level in mid-gap (−0.74 eV at the valence-band top and −3.30 eV at the conduction-band bottom), under the conditions of growth that favour the defect most, with chemical potentials, counted from the elements at 0 K, of −4.79 eV for Li and −8.28 eV for Mg, in equilibrium with solid MgF₂ from the Materials Project, solid YAgF₄ (structure by analogy), solid AgF₂ from the Materials Project and solid LiYF₄ from the Materials Project. Where the energy is below zero, the defect would form until it had moved the Fermi level. These energies put the crystal 92 meV per atom above its competing phases of other formulas, so it is taken as level with them, which narrows the chemical potentials' range or fixes them.", "At a charge of 0 the defect can capture an electron from the conduction-band bottom, which frees 2.56 eV. Its luminescence isn't settled, since its levels aren't, so these numbers are only for information. The atoms then move, by 3.7 amu^½ Å in mass-weighted distance, and give 1.74 eV to phonons, so the emission peaks at 0.82 eV. Of that relaxation, 0.48 eV is the correction for the cell's size, mostly for the ions' polarisation beyond it. The motion and its forces are only those within the cell. By the forces that set off that motion, the phonons' mean energy is 52 meV, and so the Huang–Rhys factor is 33. That makes the band 0.71 eV wide at half its height in the cold, and 0.81 eV at 300 K. The two states' parabolas cross 0.10 eV up, which is the classical barrier to capture without light. Any error in HSE06's gap passes into these energies.", "At a charge of +1 at least one starting structure didn't settle, or rearranged the whole cell, and is left out."]}, "run_times": {"this_property": ["Our DFT code, r²SCAN single point (18 atoms, 75 k-points): 9 s on 4 vCPUs (Intel Xeon).", "Our DFT code, HSE06 single point with band energies (18 atoms, 18 k-points, bands at 1 k-point): 32 s on 16 vCPUs (AMD EPYC).", "Our DFT code, r²SCAN single point with band energies (18 atoms, 64 k-points, bands at 4 k-points): 12 s on 4 vCPUs (Intel Xeon).", "Our DFT code, r²SCAN DFPT Γ-point phonons, permittivity and Born charges with their ground state (18 atoms, 75 k-points, further k-points of its own for the field's response): 54 s on 16 vCPUs (AMD EPYC).", "pydefect, finite-size charge corrections, 16 runs: 2 to 5 s each on 4 vCPUs, summing to 62 s.", "Its runs, timed or not, include those on the perfect crystal, and any on an element, but not those behind its hull of competing phases."]}}